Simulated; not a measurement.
{"formula": "CsH3P2O6", "space_group": "P-1", "property": "surface energy and band edges", "of": {"face": "(1 1 0)", "terminations": ["H, with O at 0.38 Å beneath it as cut", "P, with CsO at 0.21 Å beneath it as cut"]}, "method": {"name": "r²SCAN on a slab, with HSE06 for the band edges that are marked so", "program": "dft", "known_error": "In our tests on ten faces, ionisation energies were on average 0.4 eV off in HSE06 and 0.8 in r²SCAN, and up to 1.1 and 1.7 too low (MgO), and seven faces' affinities 0.3 and 0.4 eV off on average, and up to 0.9 and 1.2; the surface energy is untested."}, "notes": ["The band edges are the crystal's own, and leave out the face's states in the gap, which either side may hold.", "The cut breaks 14.4 Cs–O (3.25 to 3.55 Å), 1.8 P–O (1.56 Å) and 1.8 P–P (2.18 Å) bonds per nm², besides 1.8 H–O (1.43 Å) contacts, for the two new faces together.", "The slab's two sides differ, so its energy and stress are their means, and any pair of numbers is in the order of the terminations.", "The slab is bare and stoichiometric. A learned potential (PET-OMat) chose its cut and starting positions, from which r²SCAN relaxed it, with its middle held. A reconstruction may have been missed.", "The remaining notes are on the crystal's structure and ground state.", "The gap in r²SCAN is typically 20 to 30% too narrow, by our tests."], "caution": "Some of these results are doubtful; see the notes after them.", "structure": {"cell": {"a": 7.468, "b": 7.588, "c": 7.822, "alpha": 88.66, "beta": 64.75, "gamma": 61.62}, "sites": [["Cs", "2i", 0.0403, 0.3026, 0.2704], ["H", "2i", 0.0901, 0.7945, 0.2584], ["H", "2i", 0.3841, 0.2107, 0.8257], ["H", "2i", 0.4585, 0.7097, 0.6775], ["P", "2i", 0.3482, 0.0323, 0.6356], ["P", "2i", 0.4552, 0.5712, 0.1435], ["O", "2i", 0.1384, 0.2105, 0.6382], ["O", "2i", 0.2398, 0.7944, 0.1977], ["O", "2i", 0.3446, 0.41, 0.876], ["O", "2i", 0.3353, 0.8346, 0.6458], ["O", "2i", 0.3828, 0.4503, 0.2873], ["O", "2i", 0.4002, 0.0672, 0.8009]], "relaxed_in": "r²SCAN", "starting_structure": "a calculated one from the Materials Project", "slab": {"atoms": 72, "thickness_A": 18.6, "surface_cell": {"a": 7.71, "b": 7.82, "gamma": 113.0}}}, "values": {"mean_surface_energy_J_per_m2": 0.31, "ionisation_energy_eV": [6.09, 6.28], "electron_affinity_eV": [-0.27, -0.09], "ionisation_energy_hse06_eV": [6.79, 6.92], "electron_affinity_hse06_eV": [-0.48, -0.35], "empty_surface_states_below_conduction_bottom_eV": 2.18, "mean_tensile_surface_stress_averaged_over_directions_N_per_m": 0.2, "outer_atoms_move_out_from_slab_middle_A": [{"H": 0.24}, {"P": -0.14}]}, "ground_state": {"method": "r²SCAN", "program": "dft", "energy_above_hull_meV_per_atom": 38, "magnetic_order": "none"}, "notes_on_the_results": {"notes": ["Relaxing moves H atoms by up to 1.7 Å, so the values are of a face that has rearranged, and may no longer end as it was cut.", "The gap is wider than any in our tests, so the band edges may be off by more than in those."]}, "run_times": {"this_property": ["The learned potential PET-OMat, first guess at the structure, which DFT may not use (24 atoms): 12 s on 4 vCPUs (Intel Xeon).", "The learned potential PET-OMat, screening and relaxations of candidate slabs, 3 runs (at most 128 atoms): from 3.8 min (1 face) to 20 min (16 faces) on 16 vCPUs (AMD EPYC), summing to 29 min.", "r²SCAN relaxation in a fixed cell, 6 runs (cell with vacuum): from 66 s (72 atoms, 6 k-points, 10 steps) to 1.9 min (48 atoms, 9 k-points, 11 steps) on 16 vCPUs (Intel Xeon), summing to 8.7 min.", "r²SCAN single point, 11 runs (cell with vacuum): from 16 s (48 atoms, 4 k-points) to 74 s (72 atoms, 9 k-points) on 16 vCPUs (Intel Xeon), summing to 6.8 min.", "r²SCAN single point, 3 runs (24 atoms, 36 k-points): 18 to 21 s each on 4 vCPUs (Intel Xeon), summing to 57 s.", "r²SCAN single point with band energies, 3 runs (cell with vacuum): from 86 s (72 atoms, 9 k-points, bands at 20 k-points) to 4.2 min (120 atoms, 6 k-points, bands at 17 k-points) on 16 vCPUs (Intel Xeon), summing to 7.2 min.", "r²SCAN single point with band energies (24 atoms, 3×3×3 k-mesh, bands at 1 k-point): 15 s on 4 vCPUs (Intel Xeon).", "HSE06 single point with band energies (24 atoms, 3×3×3 k-mesh, bands at 2 k-points): 39 s on 16 vCPUs (Intel Xeon).", "HSE06 single point, 3 runs (4 k-points, cell with vacuum): from 49 s (48 atoms) to 2.2 min (72 atoms) on 16 vCPUs (Intel Xeon), summing to 4.4 min.", "Together these used 15 vCPU-hours.", "These runs were for 3 cuts of its faces together."]}}